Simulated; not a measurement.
{"molecule": "Ti(NH2)(NMe2)", "what": "How amido(dimethylamido)titanium ionises, takes up an electron and breaks into ions, in the gas", "formula": "C2H8N2Ti", "ligands": {"NH2": "amido", "NMe2": "dimethylamido"}, "about": "Each species is calculated as one molecule in vacuum, in its lowest form found. Molecules are chosen to fill series, and some have never been made.", "series": ["The ions of M(NH2)(NMe2), in the gas", "The ions of Ti(NMe2)X, in the gas", "The ions of Ti(NH2)X, in the gas", "The ions of Ti(NH2)ₙ(NMe2), in the gas", "The ions of Ti(NH2)₂₋ₙ(NMe2)ₙ, in the gas", "The ions of Ti(NH2)(NMe2)ₙ, in the gas", "Ions by the loss of NH2 from M(NH2)(NMe2), in the gas", "Ions by the loss of X from Ti(NMe2)X, in the gas", "Ions by the loss of NH2 from Ti(NH2)X, in the gas", "Ions by the loss of NH2 from Ti(NH2)ₙ(NMe2), in the gas", "Ions by the loss of NH2 from Ti(NH2)(NMe2)ₙ, in the gas", "Ions by the loss of NMe2 from M(NH2)(NMe2), in the gas", "Ions by the loss of NMe2 from Ti(NMe2)X, in the gas", "Ions by the loss of X from Ti(NH2)X, in the gas", "Ions by the loss of NMe2 from Ti(NH2)ₙ(NMe2), in the gas"], "method": {"program": "PySCF 2.15.1, with density fitting. Our own code converges most of its orbitals, by direct minimisation, moves the atoms, and does some of its sums in a faster order.", "structures": "Relaxed in ωB97X-D3(BJ) and def2-TZVP (def2-SVP on C and H past 12 atoms), with core potentials beyond Kr, and with diffuse s and p functions for an anion. Differences of its forces gave the harmonic vibrations. Hirshfeld's charges and spins rest on spherical, spin-restricted Hartree–Fock atoms in their ground configurations, with fractional fillings.", "search": "A neutral's shapes, conformers and spins were searched with the learned potential OrbMol-v2, and then with DFT. Each ion was relaxed in its likely spins, first in def2-SVP, from the neutral's structure, from forms that the potential proposed and, with up to 8 atoms, from stretched and bent ones. NMe2⁺ also started with a hydrogen moved on to the radical's N, O or S. An ion is given in the lowest form that any start reached, even if its bonds changed. Other isomers weren't searched for, and may lie lower.", "energies": "Differences of single points on those structures, with all electrons and scalar relativity (X2C), in x2c-TZVPPall with diffuse s, p and d functions (on H, x2c-TZVPall with a diffuse s). Each electronic state is the lowest found in ωB97X-D3(BJ), and the other methods start from it. Open shells are unrestricted, and so is a singlet where that was found to lower it. The main method is ωB97M-V, whose VV10 term is added after convergence, and B2GP-PLYP is a double hybrid. Each species has the spin that is lowest in ωB97M-V, unless all three other functionals put another lower. PBE0, and r²SCAN more so, tend to spread a hole or an extra electron too widely, which makes such ions too stable. An anion counts only if it holds its electron, in ωB97M-V and at its own structure, since the energy of one that doesn't depends on the basis.", "CCSD(T)": "On BHandHLYP's determinant of the same state, in x2c-QZVPPall with diffuse s to f functions (on H, x2c-TZVPPall with diffuse s and p). The empty orbitals are cut to the natural ones with fillings over about 10⁻⁴, and MP2 adds the rest. The valence is correlated, with the outer core of groups 1 to 12 and the filled d shell of groups 13 and 14. It isn't extrapolated to a complete basis.", "shared_terms": "Every method's value includes the same spin–orbit shift, from two-component X2C with Boettger's screening, in a split-valence basis, with 30% exact and 70% non-collinear Slater exchange, whose spin part is scaled where a transition metal's spin would otherwise change. In tests that scaling itself lowered a state by up to 0.14 eV (2% of an ionisation energy), and which states had it isn't recorded. The shift can also miss much of a degenerate level's lowering, which matters most in small radicals of heavy metals. Adiabatic values and thresholds are for 0 K, with the same unscaled zero-point energies. Vertical ones have none. An affinity is positive where the anion lies below the neutral.", "neutrals_whose_search_was_refined_in_PBE0-D3(BJ)_in_dft": ["Ti(NMe2)", "NH2", "NMe2"]}, "checks_against_measurements": ["On 24 measured vertical ionisation energies of transition metals' compounds (d⁰ and d¹⁰ halides and oxides, metallocenes and two carbonyls), ωB97M-V is off by a mean of 0.22 eV (2.3%), which passes the limit of 5% that was set beforehand, as do its trends. It had no case like this one, so this counts as unchecked.", "On 23 measured adiabatic ionisation energies of transition metals' compounds (small oxides, carbonyls, Cp compounds and three monofluorides), ωB97M-V is off by a mean of 0.22 eV (2.9%), which passes the limit of 5% that was set beforehand, as do its trends. It had no case like this one, so this counts as unchecked.", "On 36 measured adiabatic electron affinities of transition metals' compounds (mostly oxides and carbonyls, with only two halides), ωB97M-V is off by a mean of 0.20 eV (9.8%), which passes the limit of 12% that was set beforehand, as do its trends. It had no case like this one, so this counts as unchecked.", "On 14 measured vertical detachment energies (two thirds of them of metal halides' closed-shell anions), ωB97M-V is off by a mean of 0.13 eV (2.7%), but that is too few to judge. It gave no value for 1 more. Its mean signed error is -2.0%, and its largest is 0.22 eV. Its differences between related molecules are 17% off, and 5 of the 5 that are clearly not zero have the right sign. The other methods' mean errors are PBE0-D3(BJ) 11.1% on 14, r²SCAN-D4 15.0% on 14, B2GP-PLYP-D3(BJ) 5.4% on 14, CCSD(T) 1.2% on 14.", "On 16 measured thresholds of dissociative ionisation (of halomethanes, three hydrides and three carbonyls), ωB97M-V is off by a mean of 0.25 eV (2.1%), which passes the limit of 3% that was set beforehand, as do its trends. It had no case like this one, so this counts as unchecked.", "Vertical affinities and the other thresholds have no check of their own."], "check_of_the_search": "120 of these molecules, of up to 25 atoms, were drawn at random and calculated again from other starts, with twice the search. Of 63 main-group ones, 59 kept their ionisation energies and adiabatic affinity within 0.05 eV (about 0.5% of an ionisation energy), and in 1 a value changed by over 0.2 eV or only one search found the ion. Of 57 with a transition metal, 54 kept their ionisation energies and adiabatic affinity within 0.05 eV (about 0.5% of an ionisation energy), and in none a value changed by over 0.2 eV or only one search found the ion.", "check_in_a_second_code": "Psi4 1.11 repeated ωB97M-V's single points for 56 small molecules drawn at random, from its own first guess and with no search for the electronic state. Of 99 adiabatic ionisation energies and affinities, 88 agree within 0.02 eV (about 0.2% of an ionisation energy, or 1% of an affinity), and 9 differ by over 0.1 eV. In 8 of those Psi4's total energies are the higher, as they would be if it stopped in a higher state. The median difference is 0.3 meV. ", "doubts": ["Some of these results are doubtful; see the notes after them."], "ionisation": {"vertical_ionisation_energy": {"eV": {"ωB97M-V": 6.07, "PBE0-D3(BJ)": 6.09, "r²SCAN-D4": 6.1, "B2GP-PLYP-D3(BJ)": 6.03, "CCSD(T)": 6.1}, "agreement": "They agree on its sign, and span 0.07 eV (1% of ωB97M-V's).", "of_which_eV": {"spin–orbit": 0.0}}, "adiabatic_ionisation_energy": {"eV": {"ωB97M-V": 5.99, "PBE0-D3(BJ)": 6.01, "r²SCAN-D4": 6.05, "B2GP-PLYP-D3(BJ)": 5.96, "CCSD(T)": 6.04}, "agreement": "They agree on its sign, and span 0.09 eV (2% of ωB97M-V's).", "of_which_eV": {"zero-point": 0.06, "spin–orbit": 0.0}}, "the_ion's_relaxation_from_the_neutral's_structure_in_ωB97M-V_eV": -0.14, "the_orbital_that_is_emptied_in_ωB97M-V": {"percent_on": {"Ti 3d": 49, "Ti 4s": 44}, "rms_radius_Å": 1.6, "without_that_electron_it_is_a": "doublet"}}, "attachment": {"vertical_electron_affinity": {"eV": {"ωB97M-V": 0.27, "PBE0-D3(BJ)": 0.2, "r²SCAN-D4": 0.16, "B2GP-PLYP-D3(BJ)": 0.13, "CCSD(T)": 0.37}, "agreement": "They agree on its sign, and span 0.24 eV (89% of ωB97M-V's).", "of_which_eV": {"spin–orbit": 0.0}}, "adiabatic_electron_affinity": {"eV": {"ωB97M-V": 0.4, "PBE0-D3(BJ)": 0.27, "r²SCAN-D4": 0.21, "B2GP-PLYP-D3(BJ)": 0.22, "CCSD(T)": 0.46}, "agreement": "They agree on its sign, and span 0.25 eV (62% of ωB97M-V's).", "of_which_eV": {"zero-point": 0.03, "spin–orbit": 0.0}}, "anion's_vertical_detachment_energy": {"eV": {"ωB97M-V": 0.4, "PBE0-D3(BJ)": 0.31, "r²SCAN-D4": 0.26, "B2GP-PLYP-D3(BJ)": 0.25, "CCSD(T)": 0.5}, "agreement": "They agree on its sign, and span 0.25 eV (62% of ωB97M-V's).", "of_which_eV": {"spin–orbit": 0.0}}, "the_ion's_relaxation_from_the_neutral's_structure_in_ωB97M-V_eV": -0.09, "the_extra_electron's_orbital_in_the_relaxed_anion_in_ωB97M-V": {"percent_on": {"Ti 4s": 55, "Ti 3d": 20, "beyond the free atoms' filled and partly filled shells": 21}, "rms_radius_Å": 2.9, "without_that_electron_it_is_a": "triplet"}}, "breaking": {"a_threshold_is": "The least energy that an electron has to bring, for two parts at rest in their lowest forms. An ion can appear later than that, since no barrier or rate of breaking is calculated, and attachment happens only at the molecule's resonances, which aren't calculated either. A negative threshold means that the step gives out energy. To break a bond into neutrals or an ion pair, an electron usually has to excite the molecule first, which can take several eV more than the energy given. Only the breaks that are listed were calculated, and another, such as one within a ligand or the loss of H2 or HX, may need less.", "breaks": [{"parts": [{"species": "Ti(NMe2)", "name": "(dimethylamido)titanium", "spins": {"Ti(NMe2)": "quartet", "Ti(NMe2)⁺": "triplet", "Ti(NMe2)⁻": "triplet"}, "in_ωB97M-V_eV": {"adiabatic ionisation energy": 5.81, "adiabatic electron affinity": 0.77}}, {"species": "NH2", "name": "amino radical", "spins": {"NH2": "doublet", "NH2⁺": "triplet", "NH2⁻": "singlet"}, "in_ωB97M-V_eV": {"adiabatic ionisation energy": 11.11, "adiabatic electron affinity": 0.67}}], "thresholds": [{"bond dissociation energy at 0 K": "Ti(NH2)(NMe2) → Ti(NMe2) + NH2", "eV": {"ωB97M-V": 4.05, "PBE0-D3(BJ)": 3.97, "r²SCAN-D4": 4.01, "B2GP-PLYP-D3(BJ)": 4.1, "CCSD(T)": 4.25}, "agreement": "They agree on its sign, and span 0.28 eV (7% of ωB97M-V's).", "of_which_eV": {"zero-point": -0.12, "spin–orbit": 0.0}}, {"dissociative ionisation": "e⁻ + Ti(NH2)(NMe2) → Ti(NMe2)⁺ + NH2 + 2 e⁻", "eV": {"ωB97M-V": 9.86, "PBE0-D3(BJ)": 9.86, "r²SCAN-D4": 9.87, "B2GP-PLYP-D3(BJ)": 9.99, "CCSD(T)": 10.16}, "agreement": "They agree on its sign, and span 0.30 eV (3% of ωB97M-V's).", "of_which_eV": {"zero-point": -0.11, "spin–orbit": 0.0}, "dissociation_energy_of_Ti(NH2)(NMe2)⁺_into_these_in_ωB97M-V_eV": 3.88}, {"dissociative ionisation": "e⁻ + Ti(NH2)(NMe2) → Ti(NMe2) + NH2⁺ + 2 e⁻", "eV": {"ωB97M-V": 15.16, "PBE0-D3(BJ)": 15.06, "r²SCAN-D4": 15.09, "B2GP-PLYP-D3(BJ)": 15.18, "CCSD(T)": 15.37}, "agreement": "They agree on its sign, and span 0.31 eV (2% of ωB97M-V's).", "of_which_eV": {"zero-point": -0.18, "spin–orbit": 0.0}, "dissociation_energy_of_Ti(NH2)(NMe2)⁺_into_these_in_ωB97M-V_eV": 9.17}, {"dissociative attachment": "e⁻ + Ti(NH2)(NMe2) → Ti(NMe2)⁻ + NH2", "eV": {"ωB97M-V": 3.28, "PBE0-D3(BJ)": 3.4, "r²SCAN-D4": 3.53, "B2GP-PLYP-D3(BJ)": 3.42, "CCSD(T)": 3.38}, "agreement": "They agree on its sign, and span 0.25 eV (8% of ωB97M-V's).", "of_which_eV": {"zero-point": -0.15, "spin–orbit": 0.0}, "dissociation_energy_of_Ti(NH2)(NMe2)⁻_into_these_in_ωB97M-V_eV": 3.68}, {"dissociative attachment": "e⁻ + Ti(NH2)(NMe2) → Ti(NMe2) + NH2⁻", "eV": {"ωB97M-V": 3.38, "PBE0-D3(BJ)": 3.43, "r²SCAN-D4": 3.48, "B2GP-PLYP-D3(BJ)": 3.46, "CCSD(T)": 3.52}, "agreement": "They agree on its sign, and span 0.14 eV (4% of ωB97M-V's).", "of_which_eV": {"zero-point": -0.13, "spin–orbit": 0.0}, "dissociation_energy_of_Ti(NH2)(NMe2)⁻_into_these_in_ωB97M-V_eV": 3.78}, {"ion pair": "e⁻ + Ti(NH2)(NMe2) → Ti(NMe2)⁺ + NH2⁻ + e⁻", "eV": {"ωB97M-V": 9.19, "PBE0-D3(BJ)": 9.32, "r²SCAN-D4": 9.34, "B2GP-PLYP-D3(BJ)": 9.34, "CCSD(T)": 9.44}, "agreement": "They agree on its sign, and span 0.25 eV (3% of ωB97M-V's).", "of_which_eV": {"zero-point": -0.12, "spin–orbit": 0.0}}]}, {"parts": [{"species": "Ti(NH2)", "name": "amidotitanium", "spins": {"Ti(NH2)": "quartet", "Ti(NH2)⁺": "triplet", "Ti(NH2)⁻": "triplet"}, "in_ωB97M-V_eV": {"adiabatic ionisation energy": 6.16, "adiabatic electron affinity": 0.73}}, {"species": "NMe2", "name": "dimethylaminyl radical", "spins": {"NMe2": "doublet", "NMe2⁺": "singlet", "NMe2⁻": "singlet"}, "in_ωB97M-V_eV": {"adiabatic ionisation energy, to NMe2⁺ (rearranged)": 5.76, "adiabatic electron affinity": 0.47}, "notes": ["NMe2⁺ has 1 stretched or broken C–H bond (1.97 Å) and 1 new N–H contact at a bonding distance (1.02 Å).", "In the search's def2-SVP, the lowest form with the neutral's bonds is a triplet 3.2 eV higher, which may not be a minimum."]}], "thresholds": [{"bond dissociation energy at 0 K": "Ti(NH2)(NMe2) → Ti(NH2) + NMe2", "eV": {"ωB97M-V": 3.47, "PBE0-D3(BJ)": 3.43, "r²SCAN-D4": 3.49, "B2GP-PLYP-D3(BJ)": 3.62, "CCSD(T)": 3.81}, "agreement": "They agree on its sign, and span 0.38 eV (11% of ωB97M-V's).", "of_which_eV": {"zero-point": -0.1, "spin–orbit": 0.0}}, {"dissociative ionisation": "e⁻ + Ti(NH2)(NMe2) → Ti(NH2)⁺ + NMe2 + 2 e⁻", "eV": {"ωB97M-V": 9.62, "PBE0-D3(BJ)": 9.73, "r²SCAN-D4": 9.89, "B2GP-PLYP-D3(BJ)": 9.83, "CCSD(T)": 10.1}, "agreement": "They agree on its sign, and span 0.48 eV (5% of ωB97M-V's).", "of_which_eV": {"zero-point": -0.08, "spin–orbit": 0.0}, "dissociation_energy_of_Ti(NH2)(NMe2)⁺_into_these_in_ωB97M-V_eV": 3.64}, {"dissociative ionisation": "e⁻ + Ti(NH2)(NMe2) → Ti(NH2) + NMe2⁺ (rearranged) + 2 e⁻", "eV": {"ωB97M-V": 9.22, "PBE0-D3(BJ)": 9.32, "r²SCAN-D4": 9.48, "B2GP-PLYP-D3(BJ)": 9.35, "CCSD(T)": 9.54}, "agreement": "They agree on its sign, and span 0.32 eV (3% of ωB97M-V's).", "of_which_eV": {"zero-point": 0.05, "spin–orbit": 0.0}, "dissociation_energy_of_Ti(NH2)(NMe2)⁺_into_these_in_ωB97M-V_eV": 3.24}, {"dissociative attachment": "e⁻ + Ti(NH2)(NMe2) → Ti(NH2)⁻ + NMe2", "eV": {"ωB97M-V": 2.74, "PBE0-D3(BJ)": 2.88, "r²SCAN-D4": 3.01, "B2GP-PLYP-D3(BJ)": 2.94, "CCSD(T)": 2.95}, "agreement": "They agree on its sign, and span 0.27 eV (10% of ωB97M-V's).", "of_which_eV": {"zero-point": -0.12, "spin–orbit": 0.0}, "dissociation_energy_of_Ti(NH2)(NMe2)⁻_into_these_in_ωB97M-V_eV": 3.14}, {"dissociative attachment": "e⁻ + Ti(NH2)(NMe2) → Ti(NH2) + NMe2⁻", "eV": {"ωB97M-V": 3.0, "PBE0-D3(BJ)": 3.04, "r²SCAN-D4": 3.09, "B2GP-PLYP-D3(BJ)": 3.15, "CCSD(T)": 3.3}, "agreement": "They agree on its sign, and span 0.30 eV (10% of ωB97M-V's).", "of_which_eV": {"zero-point": -0.17, "spin–orbit": 0.0}, "dissociation_energy_of_Ti(NH2)(NMe2)⁻_into_these_in_ωB97M-V_eV": 3.4}, {"ion pair": "e⁻ + Ti(NH2)(NMe2) → Ti(NH2)⁻ + NMe2⁺ (rearranged) + e⁻", "eV": {"ωB97M-V": 8.5, "PBE0-D3(BJ)": 8.77, "r²SCAN-D4": 9.0, "B2GP-PLYP-D3(BJ)": 8.67, "CCSD(T)": 8.68}, "agreement": "They agree on its sign, and span 0.50 eV (6% of ωB97M-V's).", "of_which_eV": {"zero-point": 0.03, "spin–orbit": 0.0}}]}], "notes": ["In ωB97M-V the lowest dissociative ionisation here is e⁻ + Ti(NH2)(NMe2) → Ti(NH2) + NMe2⁺ (rearranged) + 2 e⁻, at 9.22 eV. It's the lowest in the other methods too.", "Of the thresholds given, the lowest whose ion keeps its own bonds is e⁻ + Ti(NH2)(NMe2) → Ti(NH2)⁺ + NMe2 + 2 e⁻, at 9.62 eV.", "In ωB97M-V the lowest dissociative attachment here is e⁻ + Ti(NH2)(NMe2) → Ti(NH2)⁻ + NMe2, at 2.74 eV. It's the lowest in the other methods too."]}, "structures": [{"species": "Ti(NH2)(NMe2)", "spin": "triplet", "⟨S²⟩_in_ωB97M-V": 2.01, "spins_relaxed": ["singlet", "triplet"], "electronic_energies_of_other_low_spins_over_this_one_eV": {"singlet": {"ωB97M-V": 0.3, "PBE0-D3(BJ)": 0.36, "r²SCAN-D4": 0.35, "B2GP-PLYP-D3(BJ)": 0.39, "note": "This is a mixture of spins (⟨S²⟩ is 0.98 in ωB97M-V), so the pure singlet's gap may differ much. It's probably about twice as large."}}, "starts_relaxed": {"by the learned potential": 66, "by DFT": 2}, "in_ωB97X-D3(BJ)": {"parts": [{"part": "Ti", "count": 1, "Hirshfeld_charge_e": 0.37, "Hirshfeld_spin": 1.91}, {"part": "NH2", "count": 1, "distances_Å": {"Ti–N": 1.931}, "Hirshfeld_charge_e": -0.22, "Hirshfeld_spin": 0.02}, {"part": "NMe2", "count": 1, "distances_Å": {"Ti–N": 1.898}, "Hirshfeld_charge_e": -0.14, "Hirshfeld_spin": 0.07}], "angles_degrees": {"N–Ti–N": [132]}, "zero_point_energy_eV": 2.852, "atoms_Å": "Ti 0.000 0.000 0.000; N 1.660 -0.962 -0.220; H 2.332 -1.202 0.497; H 2.012 -1.320 -1.101; C -0.712 0.932 2.952; N -0.838 0.746 1.531; C -2.031 1.314 0.945; H -1.553 0.468 3.506; H -0.687 2.005 3.229; H 0.221 0.471 3.309; H -2.099 2.414 1.063; H -2.041 1.127 -0.159; H -2.969 0.867 1.333"}}, {"species": "Ti(NH2)(NMe2)⁺", "spin": "doublet", "⟨S²⟩_in_ωB97M-V": 0.76, "spins_relaxed": ["doublet", "quartet"], "starts_relaxed": {"by the learned potential": 28, "by DFT": 3}, "in_ωB97X-D3(BJ)": {"parts": [{"part": "Ti", "count": 1, "Hirshfeld_charge_e": 0.89, "Hirshfeld_spin": 1.02}, {"part": "NH2", "count": 1, "distances_Å": {"Ti–N": 1.864}, "Hirshfeld_charge_e": -0.05, "Hirshfeld_spin": -0.01}, {"part": "NMe2", "count": 1, "distances_Å": {"Ti–N": 1.818}, "Hirshfeld_charge_e": 0.16, "Hirshfeld_spin": -0.02}], "angles_degrees": {"N–Ti–N": [126]}, "zero_point_energy_eV": 2.912, "atoms_Å": "Ti 0.000 0.000 0.000; N 0.560 -1.773 -0.126; H 0.490 -2.432 -0.896; H 1.019 -2.243 0.651; C -0.402 2.315 0.980; N 0.205 1.079 1.449; C 0.742 1.070 2.799; H -0.765 2.184 -0.077; H -1.289 2.603 1.568; H 0.311 3.156 0.951; H 1.538 1.825 2.905; H 1.165 0.081 3.023; H -0.051 1.288 3.533"}}, {"species": "Ti(NH2)(NMe2)⁻", "spin": "doublet", "⟨S²⟩_in_ωB97M-V": 0.89, "spins_relaxed": ["doublet", "quartet"], "electronic_energies_of_other_low_spins_over_this_one_eV": {"quartet": {"ωB97M-V": 0.43, "PBE0-D3(BJ)": 0.28, "r²SCAN-D4": 0.24, "B2GP-PLYP-D3(BJ)": 0.37}}, "starts_relaxed": {"by the learned potential": 48, "by DFT": 4}, "in_ωB97X-D3(BJ)": {"parts": [{"part": "Ti", "count": 1, "Hirshfeld_charge_e": -0.25, "Hirshfeld_spin": 1.06}, {"part": "NH2", "count": 1, "distances_Å": {"Ti–N": 1.951}, "Hirshfeld_charge_e": -0.34, "Hirshfeld_spin": -0.02}, {"part": "NMe2", "count": 1, "distances_Å": {"Ti–N": 1.962}, "Hirshfeld_charge_e": -0.41, "Hirshfeld_spin": -0.03}], "angles_degrees": {"N–Ti–N": [132]}, "zero_point_energy_eV": 2.821, "atoms_Å": "Ti 0.000 0.000 0.000; N 1.704 -0.951 0.026; H 2.386 -1.201 0.727; H 2.027 -1.308 -0.872; C -0.787 0.945 2.819; N -1.063 0.849 1.413; C -2.312 1.483 1.059; H -1.575 0.461 3.443; H -0.710 2.001 3.168; H 0.170 0.450 3.056; H -2.322 2.570 1.305; H -2.500 1.396 -0.026; H -3.184 1.024 1.578"}}], "notes_on_the_results": {"doubts": ["ωB97M-V is 0.47 eV from CCSD(T) for e⁻ + Ti(NH2)(NMe2) → Ti(NH2)⁺ + NMe2 + 2 e⁻, so the main value is unsure.", "Ti(NH2)(NMe2) keeps 1 imaginary mode, of up to 124i cm⁻¹, which pushing the atoms that way didn't remove.", "In the reference determinant of CCSD(T), Ti(NH2)(NMe2)⁻ is a mixture of spins (⟨S²⟩ is 1.21, against 0.75 for a pure doublet), which makes CCSD(T) and B2GP-PLYP-D3(BJ) less sure.", "The doublet of Ti(NMe2) lies too close to its quartet to be sure of its spin.", "In B2GP-PLYP-D3(BJ), Ti(NMe2)⁺ slid away from the electronic state that it started in.", "In ωB97M-V, Ti(NH2)(NMe2)⁻ at the neutral's structure is a mixture of spins (⟨S²⟩ is 0.91, against 0.75 for a pure doublet), and no energy is corrected for that."]}, "run_times": ["search over shapes, conformers and spins, with the learned potential OrbMol-v2, 2 runs (4 to 13 atoms): 14 to 68 s each on 4 vCPUs (AMD EPYC).", "ωB97X-D3(BJ) relaxations of a neutral species, with its vibrations, and its single points in four functionals and with spin–orbit coupling, and its ions at that structure, its Hartree–Fock orbitals and its dipole in small fields, in PySCF, 5 runs (3 to 13 atoms): 36 to 3,448 s each on 4 vCPUs (AMD EPYC, Intel Xeon).", "CCSD(T) in a quadruple-zeta basis, in PySCF, 6 runs (13 atoms): 1,260 to 2,771 s each on 16 vCPUs (AMD EPYC).", "search over the ions' shapes, conformers and spins, with the learned potential OrbMol-v2, 5 runs (3 to 13 atoms): 15 to 78 s each on 4 vCPUs (AMD EPYC, Intel Xeon).", "ωB97X-D3(BJ) relaxations of a cation, with its vibrations, and its single points in four functionals and with spin–orbit coupling, in PySCF, 5 runs (3 to 13 atoms): 22 to 1,402 s each on 4 vCPUs (AMD EPYC, Intel Xeon).", "ωB97X-D3(BJ) relaxations of an anion, with its vibrations, and its single points in four functionals and with spin–orbit coupling, in PySCF, 5 runs (3 to 13 atoms): 26 to 2,045 s each on 4 vCPUs (AMD EPYC).", "CCSD(T) in a quadruple-zeta basis, in PySCF, 6 runs (10 atoms): 525 to 1,164 s each on 8 vCPUs (AMD EPYC, Intel Xeon).", "CCSD(T) in a quadruple-zeta basis, in PySCF, 9 runs (3 to 9 atoms): 9 to 250 s each on 4 vCPUs (AMD EPYC, Intel Xeon)."]}